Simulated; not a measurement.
{"series": "NH₂ on the dangling bonds in a stack of GeO₂ on Ge(001)", "what_changes": "the site", "about": "These values are gathered from the members' own records, and the series may have further members that aren't given here. A pair of members is compared in the methods that have both. The methods disagree on it if two put it in opposite orders, each by more than any stated margin, and it's otherwise too close to tell if one is within that margin. Signs are counted likewise. A percentage is null where the mean size is within the margin. Agreement between methods doesn't show that they're right.", "quantities": [{"quantity": "the binding energy against the free atoms or radicals, in eV, with the Fermi level at mid-gap in Ge", "methods_and_checks": ["Plane-wave PAW DFT, with waves that fade out about a cutoff of 510 eV and end at 561, the one k-point (¼, ¼, ¼) and 0.01 eV of Gaussian smearing. The meta-GGA r²SCAN and the screened hybrid HSE06 each relaxed all the atoms, at a fixed lattice. The learned potential PET-MAD proposed the forms. Each defect is in its lowest held charge, and a group such as OH is whole unless a note says otherwise. A layer's band edges are calculated apart, in the same functional on a k-mesh, and lined up by the potential at its inner atoms. They are the bulk material's, and lack a thin layer's confinement, though a monolayer's are those of the lone sheet. A crystal's have r²SCAN's shift from spin–orbit coupling, which nothing else has, and a glass's lie in the tails of its bands. Against 10 measured activation energies of H₂'s reaction with dangling bonds and of the H's loss, with zero-point terms, HSE06 was 0.35 eV off on average (16% of their size). That missed our marks, but beat predicting no change between like cases. The others' mean misses were: HISS 0.36 eV (17%), r²SCAN 0.39 eV (18%). At the Si and Ge of a channel, its barriers counted from H₂ in the gas were on average 0.33 eV too low (21%), and its energies to free an H atom 0.48 eV too high (18%). Some of the measured barriers count from H₂ dissolved in the oxide, which could move that first error by 0.1 eV (6%) either way. Those are all in Si, SiGe, SiC or SiO₂, and no other material's, passivant's or step's energy was checked. r²SCAN's anharmonic X–H stretches were on average 2.6% from 12 measured ones, some of them on free surfaces. That failed our check, as it did no better between like cases than predicting no change. Against 10 measured levels of dangling bonds at Si and SiC under SiO₂, HSE06 was 0.58 eV off on average (28% of the gap). That failed our check, as it did no better between like cases than predicting no change. On Si its +1/0 levels were on average 0.31 eV too low (28%), and its 0/−1 levels 0.13 eV too high (12%). On SiC those of a C adatom over a second-layer C, which may not be the measured centre, were 2.01 eV too high (62%). Against 46 measured levels of main-group defects in bulk crystals, placed in the middle of such stacks' channels, HSE06 gave a value for 43, and was 0.13 eV off on average (7% of the gap). That missed our marks, but beat predicting no change between like cases. Against 24 measured levels of transition metals placed likewise, HSE06 was 0.18 eV off on average (13% of the gap). That passed our check. Against 9 measured levels in insulators, which are less surely assigned, HSE06 gave a value for 7, and was 0.54 eV off on average (8% of the insulator's calculated gap), mostly too low. That missed our marks, but beat predicting no change between like cases. Against 36 measured valence offsets at insulators, HSE06 was 0.73 eV off on average (36% of their size), mostly too low. That missed our marks, but beat predicting no change between like cases. HSE06's isotropic hyperfine couplings were a median of 22% from 9 measured ones. That missed our marks, but beat predicting no change between like cases. For GeO₂ on Ge(001), the HSE06 barrier for holes from Ge into amorphous GeO₂, as a mean over its interfaces, is 0.64 eV (16%) under the median of 3 laboratories' measurements, which span 0.9 eV. "], "members": [{"member": "a dangling bond on Ge, backed by three Ge, at H102, 1.4 Å into the Ge from interface 2, Ge(001) under GeO₂", "note": "At mid-gap HSE06 has the charge −1 when bare, and 0 with the passivant. The stack was built round an H atom at this site, so a larger passivant may have less room than one that was there as the insulator grew. In HSE06 the passivant isn't only a cap, as it also bonds to other atoms: in charge 0, Ge123. Such a charge's energies aren't those of one bond.", "HSE06": 2.64, "HISS": 2.78, "r²SCAN": 2.77}, {"member": "a dangling bond on Ge, backed by three Ge, at H98, 0.8 Å into the Ge from interface 1, Ge(001) under GeO₂", "note": "At mid-gap HSE06 has the charge −1 when bare, and 0 with the passivant. The stack was built round an H atom at this site, so a larger passivant may have less room than one that was there as the insulator grew.", "HSE06": 2.38, "HISS": 2.62, "r²SCAN": 2.42}, {"member": "a dangling bond on Ge, backed by three O, at H104, 3.6 Å into the amorphous GeO₂ from interface 2, Ge(001) under GeO₂", "note": "The stack was built round an H atom at this site, so a larger passivant may have less room than one that was there as the insulator grew. Bare: In r²SCAN charge 0 lies 0.48 eV lower, by its relaxation alone, once the defect has moved to a site nearby, which isn't counted here. With the passivant: In charge 0 the atoms ended in different forms in HSE06 and r²SCAN, so part of their difference is one of structure.", "HSE06": 3.56, "HISS": 3.75, "r²SCAN": 3.56}, {"member": "a dangling bond on Ge, backed by two Ge and one O, at H99, 0.8 Å into the Ge from interface 1, Ge(001) under GeO₂", "note": "At mid-gap HSE06 has the charge −1 when bare, and 0 with the passivant. The stack was built round an H atom at this site, so a larger passivant may have less room than one that was there as the insulator grew. In HSE06 the passivant isn't only a cap, as it also bonds to other atoms: in charge 0, Ge126. Such a charge's energies aren't those of one bond.", "HSE06": 3.21, "HISS": 3.4, "r²SCAN": 3.3}], "agreement": {"margin": 0.05, "all methods": {"on_each_member's_sign": {"agree": 4, "disagree": 0}, "on_each_pair's_order": {"agree": 6, "disagree": 0}}, "HISS against HSE06": {"on_each_member's_sign": {"agree": 4, "disagree": 0}, "on_each_pair's_order": {"agree": 6, "disagree": 0}, "mean_difference": 0.19, "mean_absolute_difference_as_percent_of_the_mean_size": 6.4, "mean_absolute_difference_in_changes_between_members_as_percent_of_their_mean_size": 7.3}, "r²SCAN against HSE06": {"on_each_member's_sign": {"agree": 4, "disagree": 0}, "on_each_pair's_order": {"agree": 6, "disagree": 0}, "mean_difference": 0.065, "mean_absolute_difference_as_percent_of_the_mean_size": 2.2, "mean_absolute_difference_in_changes_between_members_as_percent_of_their_mean_size": 10.7}}}, {"quantity": "the energy that passivation takes up, in eV, with atoms exchanged with their elements and the Fermi level at mid-gap in Ge", "methods_and_checks": ["Plane-wave PAW DFT, with waves that fade out about a cutoff of 510 eV and end at 561, the one k-point (¼, ¼, ¼) and 0.01 eV of Gaussian smearing. The meta-GGA r²SCAN and the screened hybrid HSE06 each relaxed all the atoms, at a fixed lattice. The learned potential PET-MAD proposed the forms. Each defect is in its lowest held charge, and a group such as OH is whole unless a note says otherwise. A layer's band edges are calculated apart, in the same functional on a k-mesh, and lined up by the potential at its inner atoms. They are the bulk material's, and lack a thin layer's confinement, though a monolayer's are those of the lone sheet. A crystal's have r²SCAN's shift from spin–orbit coupling, which nothing else has, and a glass's lie in the tails of its bands. Against 10 measured activation energies of H₂'s reaction with dangling bonds and of the H's loss, with zero-point terms, HSE06 was 0.35 eV off on average (16% of their size). That missed our marks, but beat predicting no change between like cases. The others' mean misses were: HISS 0.36 eV (17%), r²SCAN 0.39 eV (18%). At the Si and Ge of a channel, its barriers counted from H₂ in the gas were on average 0.33 eV too low (21%), and its energies to free an H atom 0.48 eV too high (18%). Some of the measured barriers count from H₂ dissolved in the oxide, which could move that first error by 0.1 eV (6%) either way. Those are all in Si, SiGe, SiC or SiO₂, and no other material's, passivant's or step's energy was checked. r²SCAN's anharmonic X–H stretches were on average 2.6% from 12 measured ones, some of them on free surfaces. That failed our check, as it did no better between like cases than predicting no change. Against 10 measured levels of dangling bonds at Si and SiC under SiO₂, HSE06 was 0.58 eV off on average (28% of the gap). That failed our check, as it did no better between like cases than predicting no change. On Si its +1/0 levels were on average 0.31 eV too low (28%), and its 0/−1 levels 0.13 eV too high (12%). On SiC those of a C adatom over a second-layer C, which may not be the measured centre, were 2.01 eV too high (62%). Against 46 measured levels of main-group defects in bulk crystals, placed in the middle of such stacks' channels, HSE06 gave a value for 43, and was 0.13 eV off on average (7% of the gap). That missed our marks, but beat predicting no change between like cases. Against 24 measured levels of transition metals placed likewise, HSE06 was 0.18 eV off on average (13% of the gap). That passed our check. Against 9 measured levels in insulators, which are less surely assigned, HSE06 gave a value for 7, and was 0.54 eV off on average (8% of the insulator's calculated gap), mostly too low. That missed our marks, but beat predicting no change between like cases. Against 36 measured valence offsets at insulators, HSE06 was 0.73 eV off on average (36% of their size), mostly too low. That missed our marks, but beat predicting no change between like cases. HSE06's isotropic hyperfine couplings were a median of 22% from 9 measured ones. That missed our marks, but beat predicting no change between like cases. For GeO₂ on Ge(001), the HSE06 barrier for holes from Ge into amorphous GeO₂, as a mean over its interfaces, is 0.64 eV (16%) under the median of 3 laboratories' measurements, which span 0.9 eV. "], "members": [{"member": "a dangling bond on Ge, backed by three Ge, at H102, 1.4 Å into the Ge from interface 2, Ge(001) under GeO₂", "note": "At mid-gap HSE06 has the charge −1 when bare, and 0 with the passivant. The stack was built round an H atom at this site, so a larger passivant may have less room than one that was there as the insulator grew. In HSE06 the passivant isn't only a cap, as it also bonds to other atoms: in charge 0, Ge123. Such a charge's energies aren't those of one bond.", "HSE06": -1.16, "HISS": -1.43, "r²SCAN": -1.29}, {"member": "a dangling bond on Ge, backed by three Ge, at H98, 0.8 Å into the Ge from interface 1, Ge(001) under GeO₂", "note": "At mid-gap HSE06 has the charge −1 when bare, and 0 with the passivant. The stack was built round an H atom at this site, so a larger passivant may have less room than one that was there as the insulator grew.", "HSE06": -0.9, "HISS": -1.27, "r²SCAN": -0.94}, {"member": "a dangling bond on Ge, backed by three O, at H104, 3.6 Å into the amorphous GeO₂ from interface 2, Ge(001) under GeO₂", "note": "The stack was built round an H atom at this site, so a larger passivant may have less room than one that was there as the insulator grew. Bare: In r²SCAN charge 0 lies 0.48 eV lower, by its relaxation alone, once the defect has moved to a site nearby, which isn't counted here. With the passivant: In charge 0 the atoms ended in different forms in HSE06 and r²SCAN, so part of their difference is one of structure.", "HSE06": -2.08, "HISS": -2.4, "r²SCAN": -2.08}, {"member": "a dangling bond on Ge, backed by two Ge and one O, at H99, 0.8 Å into the Ge from interface 1, Ge(001) under GeO₂", "note": "At mid-gap HSE06 has the charge −1 when bare, and 0 with the passivant. The stack was built round an H atom at this site, so a larger passivant may have less room than one that was there as the insulator grew. In HSE06 the passivant isn't only a cap, as it also bonds to other atoms: in charge 0, Ge126. Such a charge's energies aren't those of one bond.", "HSE06": -1.73, "HISS": -2.05, "r²SCAN": -1.81}], "agreement": {"margin": 0.05, "all methods": {"on_each_member's_sign": {"agree": 4, "disagree": 0}, "on_each_pair's_order": {"agree": 6, "disagree": 0}}, "HISS against HSE06": {"on_each_member's_sign": {"agree": 4, "disagree": 0}, "on_each_pair's_order": {"agree": 6, "disagree": 0}, "mean_difference": -0.32, "mean_absolute_difference_as_percent_of_the_mean_size": 21.8, "mean_absolute_difference_in_changes_between_members_as_percent_of_their_mean_size": 7.3}, "r²SCAN against HSE06": {"on_each_member's_sign": {"agree": 4, "disagree": 0}, "on_each_pair's_order": {"agree": 6, "disagree": 0}, "mean_difference": -0.0625, "mean_absolute_difference_as_percent_of_the_mean_size": 4.3, "mean_absolute_difference_in_changes_between_members_as_percent_of_their_mean_size": 10.5}}}]}